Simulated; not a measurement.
{"material": "amorphous Zn₀.₉Ga₀.₁O₀.₇₆N₀.₁₉ on GaN", "family": "amorphous insulators on GaN and silicon carbide", "design": {"channel": "GaN", "host": "Zn", "guest": "Ga", "share": 0.1, "nitrogen": 0.2}, "what": "band alignment of amorphous Zn₀.₉Ga₀.₁O₀.₇₆N₀.₁₉ on GaN(0001)", "method": "The line-up is the mean of 10 stacks in r²SCAN, and the insulator's edges are the median of 6 vibrating cells in dielectric-dependent PBE0. All were quenched with the learned potential PET-MAD. The channel's edges are HSE06's, with spin–orbit coupling. The code is our DFT code, but for the channel's lattice and spin–orbit shift and the permittivity, which are VASP's. The interfaces are abrupt, with no interlayer. A stack has a gap if r²SCAN gives it over 0.3 eV at its one k-point. The others are averaged in, and the barriers are unsound if they are the majority. The optical permittivity is from r²SCAN in VASP.", "check_against_measurements": {"summary": "Barriers for holes were compared with 18 photoemission values from three groups, mostly of simple oxides on GaN. A change of insulator within one group's values was 0.63 eV off, against 1.03 eV for predicting no change, but among the metal oxides alone it was hardly better than predicting no change. Barriers for electrons failed the same check (1.6 eV off, no better than no change), and oxynitrides, the interface's own dipole and the other properties are unchecked.", "properties": {"barrier for holes": {"bar": "missed, with an error in a change of 0.63 eV, where 0.5 was allowed and predicting no change gives 1.03", "least_change_taken_as_resolved": "0.65 eV"}}, "failed": {"barrier for electrons": "an error in a change of 1.63 eV, against a bar of 0.50 and 1.60 for predicting no change"}}, "known_limit": "Against 12 measured cases on GaN and SiC, ten of this method's conduction edges were within about 0.8 eV, as often high as low. MgO's was about 3 eV too low, and that of an oxide of Al and Ti 1.5 eV too high. So a change in the barrier for electrons between insulators was no better than predicting none.", "caveats": ["By our own rule, a cell is partly crystallised if its cations' strongest Bragg peak is over half a perfect crystal's. Glassy ones have 0.15 to 0.4 of it, and some lie between.", "The hybrid's gaps of these glasses can miss those of real films by about 2 eV either way. Silica's is 9.9 eV against a measured 8.9 (Afanas'ev and Stesmans, 2000), and MgO's barriers on GaN are 2.3 eV for holes and 0.1 for electrons, against a measured 1.2 and 2.8 (Supardan and colleagues, 2019)."], "against_photoemission": "This very pair wasn't compared. In the check's ZnO on GaN, the barrier for holes is 0.71 eV below one group's measured value. Nitrogen moves the valence edge, and this design may miss by another amount.", "percent_of_stacks_with_a_gap": 100.0, "channel_gap_ev": 3.154, "values": {"electron_barrier_ev": -0.812, "hole_barrier_ev": -0.1, "insulator_gap_ev": 2.243, "density_g_cm3": 5.227, "optical_permittivity": 4.895}, "standard_errors_of_sampling": {"electron_barrier_ev": 0.101, "hole_barrier_ev": 0.104, "insulator_gap_ev": 0.066, "density_g_cm3": 0.058, "optical_permittivity": 0.105}, "partly_crystallised_but_counted_with_the_rest": {"stacks": "0 of 10", "cells_of_the_glass": "0 of 6"}, "definitions": "The barrier for holes is the channel's valence edge less the insulator's, and that for electrons is the insulator's conduction edge less the channel's. By our own rule, the glass's valence edge passes over one filled level for every 20 anions, which in oxides usually puts it 0.2 to 0.7 eV under the highest, and with nitrogen can put it further. Its conduction edge passes over up to as many empty levels that are spread over fewer than ten atoms.", "run_times": ["r²SCAN and HSE06 on the channel's crystal in our DFT code (4 atoms): 11 s on 16 vCPUs (Intel Xeon).", "melt, quench and vibrations of the glass with PET-MAD, 6 runs (137 atoms): 2,970 to 6,340 s each on 4 vCPUs (AMD EPYC).", "r²SCAN relaxation of the glass in our DFT code, 6 runs (137 atoms): 300 to 869 s each on 16 vCPUs (Intel Xeon).", "levels of the glass in our DFT code, once with HSE06 and twice with dielectric-dependent PBE0, 6 runs (137 atoms): 834 to 1,335 s each on 16 vCPUs (Intel Xeon).", "melt and quench of the insulator on the channel with PET-MAD, 10 runs (329 atoms): 1,541 to 2,357 s each on 16 vCPUs (AMD EPYC).", "r²SCAN relaxation of the stack in our DFT code, 10 runs (419 atoms): 474 to 959 s each on 16 vCPUs (Intel Xeon)."]}